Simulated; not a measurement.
{"formula": "TiSn7O16", "space_group": "Immm", "property": "spin–orbit splittings at the band edges", "method": {"name": "r²SCAN with spin–orbit coupling", "program": "dft", "known_error": "In our tests on 11 semiconductors with no atom heavier than tellurium, r²SCAN's split-off energies were typically 5% under the measured ones (in Carrier and Wei, arXiv:cond-mat/0403409), while its gaps are usually too narrow, and its spin splittings have had only one test against measurement (Sakano et al., arXiv:1205.3005)."}, "notes": ["The bands, and so the gap, were made self-consistent with spin–orbit coupling, with no atom moved.", "The crystal has an inversion, which with time reversal keeps every level twofold, so no band's spins are split.", "The remaining notes are on the crystal's structure and ground state.", "The gap in r²SCAN is typically 20 to 30% too narrow, by our tests."], "values": {"r²SCAN_gap_without_the_coupling_eV": 2.33, "r²SCAN_gap_with_the_coupling_eV": 2.33, "valence_top_at": "Γ", "conduction_bottom_at": "Γ", "valence_spin_splitting_meV": 0, "valence_spin_splitting_coefficient_α_eV_Å": 0, "conduction_spin_splitting_meV": 0, "conduction_spin_splitting_coefficient_α_eV_Å": 0}, "structure": {"cell": {"a": 6.7, "b": 6.708, "c": 12.692}, "sites": [["Ti", "2a", 0, 0, 0], ["Sn", "2c", 0.5, 0.5, 0], ["Sn", "4i", 0, 0, 0.2474], ["Sn", "4j", 0.5, 0, 0.1236], ["Sn", "4j", 0.5, 0, 0.3757], ["O", "4e", 0.2988, 0, 0], ["O", "4f", 0.1955, 0.5, 0], ["O", "8l", 0, 0.1904, 0.1189], ["O", "8l", 0, 0.1944, 0.374], ["O", "8m", 0.3058, 0, 0.2499]], "relaxed_in": "r²SCAN", "starting_structure": "an ordered model of a disordered alloy, made by putting other elements into a structure from the Materials Project or the Crystallography Open Database and relaxing it with the learned potential PET-OMat"}, "ground_state": {"method": "r²SCAN", "program": "dft", "energy_above_hull_meV_per_atom": 15, "magnetic_order": "none"}, "notes_on_the_results": {"notes": ["Without the coupling, neither edge is a threefold level that lies clear of the other bands, so no split-off energy is given."]}, "run_times": {"this_property": ["r²SCAN+SOC single point with band energies (24 atoms, 32 k-points, with a search for the band edges over many further k-points): 19 s on 16 vCPUs (AMD EPYC)."]}}